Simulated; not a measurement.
{"formula": "Ti2FeCo", "space_group": "Fm-3m", "property": "magnetocrystalline anisotropy and orbital moments", "method": {"name": "r²SCAN with spin–orbit coupling, by second variation with a local stand-in for r²SCAN's exchange–correlation kernel in the spins' response", "program": "dft", "known_error": "We haven't tested its orbital moments against measurements."}, "notes": ["Orbital moments are means over a site's atoms, within atomic spheres, in second variation, and positive where parallel to the atom's spin.", "The finest k-mesh has 729 points, with 42 empty bands and a smearing of 0.1 eV.", "The remaining notes are on the crystal's structure and ground state.", "r²SCAN can give a metal moments that are too large, or that the real one lacks, and can choose the wrong order."], "structure": {"cell": {"a": 5.962}, "sites": [["Ti", "8c", 0.25, 0.25, 0.25], ["Fe", "4a", 0, 0, 0], ["Co", "4b", 0.5, 0.5, 0.5]], "relaxed_in": "r²SCAN", "starting_structure": "a calculated one from the Materials Project"}, "values": {"anisotropy_constant_MJ_per_m3": null, "spin_magnetisation_T": 0.22, "orbital_moments_μB": {"spins along a": {"Ti": -0.012, "Fe": 0.018, "Co": 0.042}}}, "ground_state": {"method": "r²SCAN", "program": "dft", "energy_above_hull_meV_per_atom": 0, "magnetic_order": "ferrimagnetic"}, "notes_on_the_results": {"notes": ["Spin–orbit coupling is added to the collinear state by second variation. In r²SCAN the spin moments within atomic spheres are Ti −0.54, Fe 1.44, Co 1.32 μB.", "The crystal and its order are cubic, so to second order in the coupling no direction is favoured. The fourth-order constant that is left isn't calculated. In a metal it is usually some hundredths of a MJ/m³, but can be much more where an atom has a large orbital moment."]}, "run_times": {"this_property": ["r²SCAN single point with force-theorem magnetic anisotropy (4 atoms, 9×9×9 k-mesh, spin-polarised): 19 s on 4 vCPUs (AMD EPYC)."]}}